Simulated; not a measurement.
{"formula": "RbOs2O6", "space_group": "Fd-3m", "property": "relaxed structure and ground state", "method": {"name": "B3LYP", "program": "dft", "in_general": "The crystal is relaxed with density functional theory in a plane-wave PAW code, using B3LYP, a hybrid functional that was fitted to molecules, with a fifth of exact exchange, with spin. DFT starts from a learned potential's guess (PET-MAD or PET-OMat) where that lies near the starting structure, and from the starting structure too where the guess goes far. A few collinear magnetic orders are tried wherever a moment survives, and the relaxation keeps the starting symmetry unless such an order lowers it. All this is at 0 K, for perfectly ordered crystals, without zero-point energy, spin–orbit coupling, a Hubbard U or long-range dispersion forces. Here r²SCAN relaxes each crystal first and searches its magnetic orders. B3LYP then relaxes it again on a coarser k-mesh, and its energy is corrected to the usual mesh by the change that r²SCAN shows between the two. In HSE06, where we tested it, that leaves an error of about 2 meV per atom in an insulator, and up to 20 in a metal. Where both functionals give a crystal no moments and a gap of over 0.15 eV, and r²SCAN shows that the coarser mesh displaces its structure, that is corrected in the same way."}, "notes": ["B3LYP began from r²SCAN's result, and ran on a coarser k-mesh. Its energy is corrected to the usual mesh by the change that r²SCAN shows between the two, which in a metal leaves it uncertain by 5 to 20 meV per atom."], "caution": "Some of these results are doubtful; see the notes after them.", "structure": {"origin_choice": 2, "cell": {"a": 10.187}, "sites": [["Rb", "8a", 0.125, 0.125, 0.125], ["Os", "16d", 0.5, 0.5, 0.5], ["O", "48f", 0.4346, 0.125, 0.125]], "relaxed_in": "B3LYP", "starting_structure": "a measured one from the Crystallography Open Database", "before_relaxation": {"space_group": "Fd-3m", "origin_choice": 2, "cell": {"a": 10.114}, "sites": [["Rb", "8a", 0.125, 0.125, 0.125], ["Os", "16d", 0.5, 0.5, 0.5], ["O", "48f", 0.4332, 0.125, 0.125]]}}, "values": {"volume_Å3_per_atom": 14.68, "density_g_per_cm3": 7.06, "formation_energy_eV_per_atom": -1.264, "band_gap_eV": 0.0, "magnetic_order": "antiferromagnetic", "net_spin_moment_μB_per_formula_unit": 0.0, "largest_atomic_spin_moment_μB": 0.89}, "measured": ["Measured at 300 K: a = 10.114 Å (Galati et al., Journal of Materials Chemistry, 2006; COD 7202515). The relaxed volume is 2.2% larger. In the measured cell, the relaxed fractional coordinates put every atom within 0.02 Å of its measured place."], "notes_on_the_results": {"notes": ["Relaxed RbOs₂O₆: space group Fd-3m, 18 atoms in the primitive cell, 14.68 Å³ per atom, 7.06 g/cm³", "Neighbours: Rb has 18 O (6 at 3.15 and 12 at 3.65 Å). Os has 6 O at 1.92 Å [OsO₆ octahedron]. O has 2 Os at 1.92 Å (139° apart) and 3 Rb (1 at 3.15 and 2 at 3.65 Å). The shortest Os–Os distance is 3.60 Å.", "Formation energy: −1.264 eV per atom, from bcc Rb (space group Im-3m), hcp Os (space group P6_3/mmc) and O₂ molecules.", "Magnetism: undecided, since B3LYP can't rank its best parallel and opposed orders. The results here are for the one that is antiferromagnetic, with no net moment. Spins are opposed in 2/3 of the Os–Os pairs at 3.60 Å. The spins form (210) layers 1.1 Å apart, two up and two down. The moments within atomic spheres, whose radii are about 0.4 of each atom's shortest bond and so grow with it, are Os ±0.89; O ±0.05 and 0.00 μB. r²SCAN searched the magnetic orders from six collinear starts, and its best with opposed spins was then relaxed in B3LYP, as were parallel spins. In B3LYP it lies 41 meV per Os below them, give or take 225 on these k-meshes, which is too little to rank them. The order that can't be ranked against this one has a net moment. In r²SCAN itself, the best order with opposed spins lies 63 meV per Os below parallel spins.", "This order shifts atoms by up to 0.07 Å, which is averaged out in the structure above.", "r²SCAN had relaxed the crystal to 14.36 Å³ per atom.", "Band gap (B3LYP): none, so it is a metal. The run keeps the crystal's symmetry, so it would miss a gap that needs orbitals or charges to order."]}, "run_times": {"this_calculation": ["r²SCAN single point, 11 runs: from 17 s to 64 s (both of those: 18 atoms, 4×4×4 k-mesh, spin-polarised, light settings) on 4 vCPUs (Intel Xeon), summing to 8.1 min.", "r²SCAN single point, 7 runs (36 atoms, spin-polarised): from 21 s (32 k-points, light settings) to 85 s (245 k-points) on 16 vCPUs (AMD EPYC), summing to 4.8 min.", "r²SCAN relaxation, 4 runs (spin-polarised): from 12 s (18 atoms, 6×6×6 k-mesh, 4 steps) to 76 s (36 atoms, 72 k-points, 7 steps) on 16 vCPUs, summing to 2.5 min.", "r²SCAN+U single point, 16 runs (18 atoms): from 7 s (3×3×3 k-mesh, spin-polarised, light settings) to 88 s (4×4×4 k-mesh, spin-polarised) on 4 vCPUs, summing to 12 min.", "r²SCAN+U single point, 4 runs (spin-polarised): from 9 s (36 atoms, 32 k-points, light settings) to 81 s (18 atoms, 7×7×7 k-mesh) on 16 vCPUs, summing to 1.9 min.", "r²SCAN+U search for the lowest filling of the orbitals, 2 runs (18 atoms, 2×2×2 k-mesh, spin-polarised, light settings): 39 s to 4.9 min each on 4 vCPUs (Intel Xeon).", "B3LYP single point, 5 runs (36 atoms, 16 k-points, spin-polarised): 5.2 to 21 min each on 32 vCPUs (AMD EPYC), summing to 47 min.", "B3LYP single point, 2 runs (18 atoms, 32 k-points): 20 to 49 s each on 16 vCPUs.", "PBEsol+U single point, 10 runs (36 atoms, 4 k-points, spin-polarised): 10 to 51 s each on 4 vCPUs, summing to 4.6 min.", "PBEsol+U search for the lowest filling of the orbitals, 2 runs (36 atoms, 4 k-points, spin-polarised, light settings): 3.5 to 14 min each on 4 vCPUs (Intel Xeon).", "B3LYP relaxation, 2 runs (36 atoms, 16 k-points, spin-polarised): 19 min (5 steps) and 30 min (6 steps) on 32 vCPUs.", "Together these used 57 vCPU-hours."]}}